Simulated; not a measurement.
{"formula": "In4ICl3", "space_group": "Cmmm", "property": "effective masses", "method": {"name": "r²SCAN+rVV10 without spin–orbit coupling or phonons, as the bare bands' conductivity masses, averaged over each edge's carriers at 300 K", "program": "The DFT code and BoltzTraP2 26.3.1", "known_error": "In our tests against HSE06 with spin–orbit coupling, r²SCAN's mean masses were 8% off for the electrons of 12 semiconductors and 13% off for the holes of nine, which were mostly too light."}, "notes": ["A carrier's mass is the harmonic mean over directions.", "The distance to the next band is the least at one k-point, among the states within 0.1 eV of the edge.", "Spin–orbit coupling on its heavy atoms can change the masses markedly."], "caution": "The crystal's structure or ground state is in some doubt; see the notes after the results.", "values": {"electron_mass_mₑ": 0.33, "electron_masses_by_direction_mₑ": {"along a": 0.26, "along b": 0.36, "along c": 0.4}, "electron_density_of_states_mass_mₑ": 0.32, "effective_density_of_conduction_states_at_300_K_per_cm3": 4.6e+18, "conduction_bottom_at": "Γ", "distance_to_the_next_conduction_band_eV": 0.28, "hole_mass_mₑ": 0.28, "hole_masses_by_direction_mₑ": {"along c": 0.23, "along a": 0.23, "along b": 0.47}, "hole_density_of_states_mass_mₑ": 0.33, "effective_density_of_valence_states_at_300_K_per_cm3": 4.7e+18, "valence_top_at": "Γ", "distance_to_the_next_valence_band_eV": 0.13}, "structure": {"cell": {"a": 8.825, "b": 12.935, "c": 4.724}, "sites": [["In", "4g", 0.2276, 0, 0], ["In", "4j", 0, 0.2398, 0.5], ["I", "2c", 0.5, 0, 0.5], ["Cl", "2d", 0, 0, 0.5], ["Cl", "4e", 0.25, 0.25, 0]], "relaxed_in": "r²SCAN+rVV10", "starting_structure": "a calculated one from the Alexandria database"}, "ground_state": {"method": "r²SCAN+rVV10", "program": "dft", "energy_above_hull_meV_per_atom": 102, "magnetic_order": "none"}, "notes_on_the_results": {"notes": ["The remaining notes are on the crystal's structure and ground state.", "At its size, the gap in r²SCAN+rVV10 is typically 20 to 40% too narrow, by our tests, and can be under half the real one."]}, "run_times": {"this_property": ["r²SCAN+rVV10 single point with band energies (8 atoms, 96 k-points, bands at 48 k-points): 32 s on 4 vCPUs (Intel Xeon).", "r²SCAN+rVV10 single point with band energies, 5 runs (8 atoms, 96 k-points): from 10 s (bands at 168 k-points) to 15 s (bands at 320 k-points) on 16 vCPUs (Intel Xeon), summing to 61 s.", "BoltzTraP2, band interpolation and Boltzmann transport (8 atoms, 4 bands, 461 irreducible k-points): 18 s on 4 vCPUs (AMD EPYC).", "Together these used 20 vCPU-minutes."]}}